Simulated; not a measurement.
{"formula": "CeFe4Sb12", "space_group": "Im-3", "property": "orbital make-up of the electronic states", "method": {"name": "r²SCAN, with Löwdin's projections of the states", "program": "our DFT code", "known_error": "In our tests on 61 crystals, our DFT code and VASP agreed within 0.05 eV on a centre and 1 point on a share nine times in ten, but another choice of orbitals often changes a share by 10 to 60% of itself, and typically moves a centre by 0.1 eV, or by 0.3 for an early metal's d and 0.7 for a metal's p."}, "notes": ["Our DFT code projects the states on free atoms' orbitals, made orthogonal by Löwdin's method, and our own script averages over energy, so counts and shares are approximate.", "A shell's centre is the mean energy of the middle 80% of its filled states, over all its element's atoms, and its marks are the means around their 10% and 90% points. Its count includes its share of the bonds, so a formally empty shell has one too.", "Energies are from the Fermi level, and states are counted down to −12 eV, or −17 for Ce 5d, Sb 5s and Sb 5p. A shell may have gaps between its marks, so its centre is a mean and needn't be a level. Weight in a distant band can pull a mark far out, and the centre too.", "Densities of states are of both spins, and are converged to about 5%, except beside narrow peaks and in dips. Those at the Fermi level are averaged over about 0.1 eV, so beside a steep edge they take in its tail.", "The rest of the states lies in shells that aren't named, such as most elements' outer s, or in no orbital, as between the atoms. Most metals' empty p shells aren't projected on, so their neighbours' counts and shares take in part of that weight.", "The d shell of Ce is wide enough to take in part of the neighbours' states, so its weight in the filled states and at the Fermi level can be too high.", "These states are calculated without spin–orbit coupling, which would split Ce 4f and Sb 5p.", "The remaining notes are on the crystal's structure and ground state.", "r²SCAN leaves the 4f electron of trivalent Ce at the Fermi level, which can make an insulator a metal. A partly filled 4f shell has several states in r²SCAN, and a calculation can end in one that is up to 0.1 eV per atom above the lowest. r²SCAN puts the magnetic metals Cr, Fe and Co too low in energy beside many of their compounds, so one that has been made can seem unstable, most of all where that element is among its competing phases.", "r²SCAN can give a metal moments that are too large, or that the real one lacks, and can choose the wrong order."], "caution": "The crystal's structure or ground state is in some doubt; see the notes after the results.", "values": {"filled_shells": {"Ce 5d": {"electrons_per_atom": 2.2, "centre_eV": -3.35, "lower_mark_eV": null, "upper_mark_eV": -0.7}, "Ce 4f": {"electrons_per_atom": 1.3, "centre_eV": -0.51, "lower_mark_eV": -1.6, "upper_mark_eV": -0.2}, "Fe 3d": {"electrons_per_atom": 7.1, "centre_eV": -1.42, "lower_mark_eV": -3.2, "upper_mark_eV": -0.5}, "Sb 5s": {"electrons_per_atom": 1.7, "centre_eV": -9.31, "lower_mark_eV": -11.6, "upper_mark_eV": -5.0}, "Sb 5p": {"electrons_per_atom": 3.3, "centre_eV": -3.12, "lower_mark_eV": -7.1, "upper_mark_eV": -0.9}}, "states_at_the_fermi_level_per_eV_per_atom": 0.22, "mean_states_per_eV_per_atom_in_ranges_from_the_fermi_level": {"−1.5 to 0 eV": 1.08, "−0.3 to 0 eV": 0.45, "0 to 0.3 eV": 0.15, "0 to 1.5 eV": 0.71}, "shares_at_the_fermi_level_percent": {"Fe 3d": 55, "Sb 5p": 22, "Ce 4f": 13, "Ce 5d": 3, "Sb 5s": 3, "the rest": 4}, "states_at_the_fermi_level_per_eV_per_atom_of_its_element": {"Ce 5d": 0.098, "Ce 4f": 0.5, "Fe 3d": 0.51, "Sb 5s": 0.008, "Sb 5p": 0.07}}, "structure": {"cell": {"a": 9.136}, "sites": [["Ce", "2a", 0, 0, 0], ["Fe", "8c", 0.25, 0.25, 0.25], ["Sb", "24g", 0, 0.1617, 0.3356]], "relaxed_in": "r²SCAN", "starting_structure": "a calculated one from the Materials Project"}, "ground_state": {"method": "r²SCAN", "program": "our DFT code", "energy_above_hull_meV_per_atom": 47, "magnetic_order": "ferrimagnetic"}, "notes_on_the_results": {"notes": ["Part of Ce 5d lies far down, among the s bands, which pull its lower mark down to −9.4 eV, so that isn't given as a value.", "Within 1.5 eV of the Fermi level the density of states, per eV and atom and averaged over about 0.1 eV, is highest (1.60) at the upper end of that range. Within 1.5 eV of the Fermi level it is lowest (0.11) at +0.30 eV.", "The remaining notes are on the crystal's structure and ground state.", "In its magnetic order, a distortion shifts atoms by up to 0.02 Å, which is averaged out in the structure that is given."]}, "run_times": {"this_property": ["Our DFT code, r²SCAN single point with density of states (17 atoms, 6×6×6 k-mesh, 10×10×10 k-mesh for the density of states, spin-polarised): 12 min on 16 vCPUs (Intel Xeon)."]}}